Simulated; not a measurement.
{"formula": "Ga2VMoO6", "space_group": "C2/c", "property": "Bader charges", "method": {"name": "r²SCAN+U (U = 1 eV on V and 2.7 eV on Mo), with Bader's analysis of the density", "program": "our DFT code", "known_error": "In our tests on over 100 crystals, our DFT code's and VASP's mean charges of an element differed by 0.01 e in the median, and by about 0.3 e at most, in perchlorates, where our DFT code's match a calculation with all the electrons."}, "notes": ["Sites are numbered by element in the order of the structure's list, and are given only where an element's atoms differ by 0.05 e or more.", "A Bader charge is not an oxidation state: in a salt it's usually smaller, and in an alloy it also counts how the atoms share the space.", "Our own script averages the atoms' charges, and gives any maximum of the density on a bond between two like atoms of a non-metal or metalloid to those atoms.", "The remaining notes are on the crystal's structure and ground state.", "The gap in r²SCAN+U may be too narrow, but a U on Mo or W can also open a gap in a crystal that is really a metal.", "r²SCAN+U can choose the wrong magnetic order, or give one to a crystal that really has none."], "caution": "The crystal's structure or ground state is in some doubt; see the notes after the results.", "structure": {"cell": {"a": 10.838, "b": 8.887, "c": 5.553, "beta": 112.55}, "sites": [["Ga", "8f", 0.2086, 0.0864, 0.1925], ["V", "4e", 0, 0.4018, 0.25], ["Mo", "4e", 0, 0.7623, 0.25], ["O", "8f", 0.1074, 0.2574, 0.1627], ["O", "8f", 0.1066, 0.4184, 0.6642], ["O", "8f", 0.1497, 0.0679, 0.8332]], "relaxed_in": "r²SCAN+U (U = 1 eV on V and 2.7 eV on Mo)", "starting_structure": "a calculated one from the Alexandria database"}, "values": {"mean_charges_e": {"Ga": 1.95, "V": 1.96, "Mo": 1.97, "O": -1.3}, "charges_of_unlike_sites_e": {"O1": -1.27, "O2": -1.32, "O3": -1.32}, "mean_basin_volumes_Å3": {"Ga": 9.0, "V": 8.4, "Mo": 13.1, "O": 14.0}}, "ground_state": {"method": "r²SCAN+U", "program": "our DFT code", "energy_above_hull_meV_per_atom": 92, "magnetic_order": "antiferromagnetic", "kind_of_order_is_decided_in_this_method": false}, "notes_on_the_results": {"notes": ["The remaining notes are on the crystal's structure and ground state.", "In its magnetic order, a distortion strains the crystal by up to 0.4% and shifts atoms by up to 0.03 Å, which is averaged out in the structure that is given."]}, "run_times": {"this_property": ["Our DFT code, r²SCAN+U single point with Bader charges (40 atoms, 96 k-points, spin-polarised): 2.7 min on 16 vCPUs (AMD EPYC)."]}}